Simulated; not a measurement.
{"title": "GeH₃SiH₃(g) → GeH₂SiH₃* + H*, at neighbouring atoms of two dimers in one row (bare Ge and bare Ge) on Ge(001)-2×1", "sort": "dissociative adsorption", "process": "epitaxy on Ge from the vapour, or its doping, pretreatment or contamination", "equation": "GeH₃SiH₃(g) → GeH₂SiH₃* + H*", "surface": "Ge(001)-2×1: rows of dimers, eight to a cell. It is clean. The site is neighbouring atoms of two dimers in one row (Ge and Ge), which are bare. In the equation, * marks a group on the surface.", "molecules": ["germylsilane"], "series": [{"series": "dissociative adsorption, as the reaction changes (crystal: Ge; face: (001)-2×1; cover of the other sites: none; at neighbouring atoms of two dimers in one row (bare Ge and bare Ge))", "what_changes": "the reaction", "here": "GeH₃SiH₃(g) → GeH₂SiH₃* + H*"}, {"series": "dissociative adsorption, as the crystal changes (reaction: GeH₃SiH₃(g) → GeH₂SiH₃* + H*; face: (001)-2×1; cover of the other sites: none; site: neighbouring atoms of two dimers in one row)", "what_changes": "the crystal", "here": "Ge, at neighbouring atoms of two dimers in one row (bare Ge and bare Ge)"}, {"series": "dissociative adsorption, as the site changes (reaction: GeH₃SiH₃(g) → GeH₂SiH₃* + H*; crystal: Ge; face: (001)-2×1; cover of the other sites: none)", "what_changes": "the site", "here": "at neighbouring atoms of two dimers in one row (bare Ge and bare Ge)"}], "method": {"slab": "The slab has 7 atomic layers, and was built at the bulk's r²SCAN+rVV10 lattice constants. Its lowest two layers are held, as is the underside's ending of H. The top's reconstruction and cover were chosen, and weren't tested against others. For this record DFT relaxed all but the 64 held atoms of the slab's 144 (Ge₁₁₂H₃₂), in a periodic cell of 16.00 by 16.00 Å at 90° (2.56 nm²) that is 27.5 Å high.", "dft": "Plane-wave PAW DFT in our DFT code, with a cutoff of 510 eV (around which the plane waves fade out), the single k-point (0.25, 0.25), Gaussian smearing of 0.02 eV and a dipole correction. Each gas is one molecule in a box, at the same cutoff. Structures were converged on r²SCAN+rVV10's own forces, to 0.03 eV/Å unless a doubt says otherwise, by our optimiser, in which a learned potential only chooses the next point. Each energy is then a single point with a search for lower electronic states, magnetic ones included. The values in HSE06-D3(BJ), rev-vdW-DF2 and RPBE are such single points on r²SCAN+rVV10's structures, and not those methods' own minima or saddles. RPBE has no dispersion term, so can put a state that dispersion binds, as it does a large adsorbed molecule, far too high.", "search": "Paths were searched with the potential PET-MAD (PET-MAD-S 1.6, learned from r²SCAN without spin), with D3(BJ) added. From 2 choices of reacting atoms it relaxed 112 poses with the bonds half made, tried to climb from 18 of them to saddles, and drove the bonds from 10 other starts, and found 6 paths, repeats included. 4 of the lowest paths were then tried in DFT. The record gives one that runs downhill from the gas if there is one, and otherwise the lowest, preferring those without side reactions. Each saddle has a negative curvature in DFT, and was followed down on both sides. A lower path, or another reaction altogether, may exist. Any barrier between the gas and the path's start wasn't searched for in DFT.", "zero_point_terms": "They are harmonic, from the vibrations of 15 atoms at and around the reacting bonds, with all the others held. Each is for r²SCAN+rVV10's own states, and needn't suit a method whose value is between others.", "warnings": "The optimiser's points go through the program's interface for dynamics, which can warn of a trajectory's energy whenever the search jumps to an unrelated structure. A real change of electronic state at a given structure shows against its single point, and is then listed as a doubt."}, "known_errors": ["This sort of step missed our check against measurements. Against 3 measured activation energies of hydrides' and HCl's sticking on Si(001) and Ge(001), with zero-point terms added and the lowest of our mechanisms for each, r²SCAN+rVV10 was off by 0.33 eV on average (98% of their mean size), and too low in each. On the same structures the error was 0.26 eV (77%) in HSE06-D3(BJ), 0.21 eV (62%) in rev-vdW-DF2, 0.19 eV (57%) in RPBE. An apparent activation energy of sticking is only a rough measure of the saddle's energy from the gas.", "In 94 random steps of this kind, a second search with two to four times the tries found a path more than 0.1 eV lower, or one with no barrier, in 6, where barriers averaged 1.0 eV. Six slower ones hadn't ended, and neither search can find a mechanism that wasn't among its routes.", "On our structures, mostly of non-metals, VASP's single points repeated 133 of r²SCAN+rVV10's barriers to 0.008 eV on average (1% of their mean size), and 159 reaction energies to 0.012 eV (1%). A finer k-mesh moved such values by under 0.01 eV on average (under 1%), and by 0.17 eV at most.", "Energies are electronic ones, extrapolated to no smearing, with no zero-point, thermal or entropy terms and no spin–orbit coupling. They hold for this slab and coverage, and the slab's size wasn't varied for this case."], "doubts": ["Some of these results are doubtful; see the notes after them."], "reacting_bonds": {"site_and_mechanism": "GeH₂SiH₃ goes to a surface Ge atom and H to the other", "bonds_to_form": ["Ge145–Ge15", "H150–Ge11"], "bonds_to_break": ["Ge145–H150"]}, "outcome": "One saddle was found on the path.", "values": [{"quantity": "barrier", "definition": "The energy of the saddle less that of the adsorbed complex. The path itself starts 0.10 eV above the latter, and no barrier between those two was calculated.", "eV": {"r²SCAN+rVV10": 0.52, "HSE06-D3(BJ)": 0.67, "rev-vdW-DF2": 0.57, "RPBE": 0.53}, "agreement": "The slab's 3 methods with dispersion span 0.15 eV, or 29% of r²SCAN+rVV10's value.", "zero_point_term_to_add_eV": {"r²SCAN+rVV10": -0.07}}, {"quantity": "saddle's energy from the gas", "definition": "The energy of the saddle less that of the reactants apart. It's negative where the saddle lies below the gas's level.", "eV": {"r²SCAN+rVV10": -0.09, "HSE06-D3(BJ)": -0.11, "rev-vdW-DF2": 0.05, "RPBE": 0.72}, "agreement": "The slab's 3 methods with dispersion disagree on the sign, and span 0.16 eV. RPBE, without dispersion, has the opposite sign to r²SCAN+rVV10.", "zero_point_term_to_add_eV": {"r²SCAN+rVV10": -0.06}}, {"quantity": "reverse barrier", "definition": "The energy of the saddle less that of the path's end.", "eV": {"r²SCAN+rVV10": 1.54, "HSE06-D3(BJ)": 1.64, "rev-vdW-DF2": 1.32, "RPBE": 1.39}, "agreement": "The slab's 3 methods with dispersion span 0.32 eV, or 21% of r²SCAN+rVV10's value.", "zero_point_term_to_add_eV": {"r²SCAN+rVV10": -0.07}}, {"quantity": "largest rise", "definition": "Each method's own largest rise from one state to a later one, between the reactants and the products, among the states that it calculated. In r²SCAN+rVV10 it's from the adsorbed complex to the saddle.", "eV": {"r²SCAN+rVV10": 0.52, "HSE06-D3(BJ)": 0.67, "rev-vdW-DF2": 0.57, "RPBE": 0.72}, "agreement": "The slab's 3 methods with dispersion span 0.15 eV, or 29% of r²SCAN+rVV10's value.", "zero_point_term_to_add_eV": {"r²SCAN+rVV10": -0.07}}, {"quantity": "adsorption energy", "definition": "The energy of the adsorbed complex less that of the reactants apart. It's negative where the gas binds, before it reacts. Only places near the reacting sites were searched.", "eV": {"r²SCAN+rVV10": -0.61, "HSE06-D3(BJ)": -0.78, "rev-vdW-DF2": -0.52, "RPBE": 0.19}, "agreement": "The slab's 3 methods with dispersion agree on the sign, and span 0.26 eV, or 43% of r²SCAN+rVV10's value. RPBE, without dispersion, has the opposite sign to r²SCAN+rVV10.", "zero_point_term_to_add_eV": {"r²SCAN+rVV10": 0.01}}, {"quantity": "reaction energy", "definition": "The energy of the path's end less that of the reactants apart. It's negative where the step releases energy. The product is the minimum in which this path ends, and may not be the lowest.", "eV": {"r²SCAN+rVV10": -1.64, "HSE06-D3(BJ)": -1.75, "rev-vdW-DF2": -1.27, "RPBE": -0.67}, "agreement": "The slab's 3 methods with dispersion agree on the sign, and span 0.48 eV, or 29% of r²SCAN+rVV10's value. RPBE, without dispersion, has the same sign as r²SCAN+rVV10.", "zero_point_term_to_add_eV": {"r²SCAN+rVV10": 0.01}}, {"quantity": "reaction energy to the lowest product found", "definition": "The same equation's energy, to the lowest product of a separate search over sites and conformers, which a learned potential proposed and DFT relaxed. No path to that product was calculated. This case's series take this value. Its route or site, before it relaxed: GeH₂SiH₃ goes to a surface Ge atom and H to the other. In it Ge11 is bonded to H150, Ge27, Ge23 and Ge12; Ge15 is bonded to Ge145, Ge31, Ge27 and Ge16; Ge145 is bonded to H151, H152, Si146 and Ge15; H150 is bonded to Ge11.", "eV": {"r²SCAN+rVV10": -1.73, "HSE06-D3(BJ)": -1.85, "rev-vdW-DF2": -1.36, "RPBE": -0.68}, "agreement": "The slab's 3 methods with dispersion agree on the sign, and span 0.49 eV, or 28% of r²SCAN+rVV10's value. RPBE, without dispersion, has the same sign as r²SCAN+rVV10."}], "rate_constants": {"about": "log₁₀ of rates in s⁻¹ over one saddle at one site, by harmonic transition-state theory. Each takes its method's energies, and r²SCAN+rVV10's quantum vibrations of the atoms that the zero-point terms cover, with those under 50 cm⁻¹ raised to that. The spread is that of the methods with dispersion. It isn't the whole error, since tunnelling, other paths, anharmonic motion and the other atoms' entropy are left out. None is given where a barrier is too low for the theory, or from a molecule that the method binds by under 3kT. They haven't been checked against measurements, and aren't rates of growth or etching.", "tables": [{"of": "From the gas over the saddle. It's for a free site and an ideal gas at 1 Torr, and holds while adsorbed molecules mostly desorb again. None is given where they would mostly fill the site.", "rates": [{"celsius": 300, "log10_per_second": {"r²SCAN+rVV10": 1.6, "HSE06-D3(BJ)": 1.7, "rev-vdW-DF2": 0.3, "RPBE": -5.6}, "spread_in_decades": 1.4}, {"celsius": 400, "log10_per_second": {"r²SCAN+rVV10": 1.5, "HSE06-D3(BJ)": 1.6, "rev-vdW-DF2": 0.4, "RPBE": -4.6}, "spread_in_decades": 1.2}, {"celsius": 500, "log10_per_second": {"r²SCAN+rVV10": 1.4, "HSE06-D3(BJ)": 1.5, "rev-vdW-DF2": 0.5, "RPBE": -3.9}, "spread_in_decades": 1.0}]}, {"of": "From the adsorbed complex over the saddle. The molecule can desorb instead, so this doesn't rank gases by how readily they react.", "rates": [{"celsius": 300, "log10_per_second": {"r²SCAN+rVV10": 7.9, "HSE06-D3(BJ)": 6.5, "rev-vdW-DF2": 7.4, "RPBE": null}, "spread_in_decades": 1.4}, {"celsius": 400, "log10_per_second": {"r²SCAN+rVV10": 8.4, "HSE06-D3(BJ)": 7.3, "rev-vdW-DF2": 8.1, "RPBE": null}, "spread_in_decades": 1.1}, {"celsius": 500, "log10_per_second": {"r²SCAN+rVV10": 8.9, "HSE06-D3(BJ)": 7.9, "rev-vdW-DF2": 8.6, "RPBE": null}, "spread_in_decades": 1.0}]}, {"of": "Backwards from the path's end over the saddle.", "rates": [{"celsius": 300, "log10_per_second": {"r²SCAN+rVV10": -0.6, "HSE06-D3(BJ)": -1.4, "rev-vdW-DF2": 1.4, "RPBE": 0.8}, "spread_in_decades": 2.8}, {"celsius": 400, "log10_per_second": {"r²SCAN+rVV10": 1.4, "HSE06-D3(BJ)": 0.7, "rev-vdW-DF2": 3.1, "RPBE": 2.6}, "spread_in_decades": 2.4}, {"celsius": 500, "log10_per_second": {"r²SCAN+rVV10": 2.8, "HSE06-D3(BJ)": 2.2, "rev-vdW-DF2": 4.3, "RPBE": 3.9}, "spread_in_decades": 2.1}]}]}, "states": {"about": "All of these are r²SCAN+rVV10's, unless a key names another method. An atom's number is its place in the cell, and a bonded neighbour is any atom within about 1.3 times the sum of the covalent radii, which at a saddle can be a mere contact. Energies count from the surface before the step, with any arriving gas far away. An imaginary wavenumber is from DFT's curvature along a direction that the optimiser's model gave, so its size is a lower limit. Stiff vibrations are the harmonic ones above 1300 cm⁻¹, of the atoms around the reacting bonds alone. Bader's charges are left out where their basins were doubtful, and on a slab with covalent bonds between like atoms, where their signs can mislead. Löwdin's are on another scale, and are too positive by the electrons that their orbitals miss, as their mean shows. A slab's gap and edges are those of the whole thin slab at its k-points, surface states and underside included, so they aren't the material's own. Those points omit Γ, so they can overstate even the slab's gap, and serve only to compare states. Where a molecule has no bound empty level, its LUMO is a state of its box. The dipole is the whole cell's, and is positive where its positive end is on top.", "in_order": [{"state": "the surface before the step", "is": "a minimum", "bonded_neighbours_Å": {"Ge11": "Ge27 2.44, Ge23 2.44, Ge12 2.53", "Ge15": "Ge27 2.53, Ge16 2.53, Ge31 2.53"}, "loewdin_charges_e": {"Ge11": 0.2, "Ge15": -0.09, "mean of all atoms": 0.03}, "gap_eV": {"r²SCAN+rVV10": 0.72, "HSE06-D3(BJ)": 1.07}, "band_edges_from_the_vacuum_eV": {"r²SCAN+rVV10": {"highest_filled": -5.14, "lowest_empty": -4.41}, "HSE06-D3(BJ)": {"highest_filled": -5.23, "lowest_empty": -4.15}}, "dipole_e_Å": -0.1}, {"state": "the arriving gas", "is": "a molecule of GeSiH₆", "lengths_Å": {"Ge145–H150": 1.52}, "stiff_vibrations_per_cm": [2136, 2145, 2146, 2218, 2227, 2227], "bonded_neighbours_Å": {"Ge145": "H150 1.52, H151 1.52, H152 1.52, Si146 2.36", "H150": "Ge145 1.52"}, "loewdin_charges_e": {"Ge145": 0.24, "H150": -0.03, "mean of all atoms": 0.05}, "homo_lumo_gap_eV": {"r²SCAN+rVV10": 7.11, "HSE06-D3(BJ)": 7.27}}, {"state": "the adsorbed complex", "is": "a minimum off the path, the lowest that was found with the gas whole, which may lie at another site", "energy_eV": -0.61, "lengths_Å": {"Ge145–H150": 1.6, "H150–Ge11": 1.9, "Ge145–Ge11": 3.27}, "stiff_vibrations_per_cm": [1737, 2129, 2153, 2216, 2230, 2235], "bonded_neighbours_Å": {"Ge11": "H150 1.90, Ge23 2.46, Ge27 2.46, Ge12 2.57", "Ge145": "H152 1.52, H151 1.53, H150 1.60, Si146 2.37", "H150": "Ge145 1.60, Ge11 1.90"}, "loewdin_charges_e": {"Ge11": 0.17, "Ge145": 0.33, "H150": -0.05, "mean of all atoms": 0.03}, "gap_eV": {"r²SCAN+rVV10": 0.74, "HSE06-D3(BJ)": 1.09}, "dipole_e_Å": 0.21}, {"state": "the path's start", "is": "a minimum", "energy_eV": -0.51, "lengths_Å": {"Ge145–Ge15": 4.5, "H150–Ge11": 1.9, "Ge145–H150": 1.6}}, {"state": "the saddle", "is": "a saddle", "energy_eV": -0.09, "lengths_Å": {"Ge145–Ge15": 2.9, "H150–Ge11": 1.77, "Ge145–H150": 1.82}, "angles_deg": {"H150–Ge145–Ge15": 74, "Ge145–H150–Ge11": 151}, "imaginary_wavenumber_per_cm": 259, "stiff_vibrations_per_cm": [1811, 2042, 2106, 2180, 2212], "bonded_neighbours_Å": {"Ge11": "H150 1.77, Ge27 2.43, Ge23 2.51, Ge12 2.58", "Ge15": "Ge27 2.43, Ge31 2.52, Ge16 2.52, Ge145 2.90", "Ge145": "H152 1.53, H151 1.54, H150 1.82, Si146 2.38, Ge15 2.90", "H150": "Ge11 1.77, Ge145 1.82"}, "loewdin_charges_e": {"Ge11": 0.11, "Ge15": -0.07, "Ge145": 0.22, "H150": -0.05, "mean of all atoms": 0.03}, "gap_eV": {"r²SCAN+rVV10": 0.77, "HSE06-D3(BJ)": 1.12}, "dipole_e_Å": 0.11}, {"state": "the path's end", "is": "a minimum", "energy_eV": -1.64, "lengths_Å": {"Ge145–Ge15": 2.43, "H150–Ge11": 1.55, "Ge145–H150": 4.31}, "stiff_vibrations_per_cm": [1848, 2013, 2107, 2129, 2216, 2236], "bonded_neighbours_Å": {"Ge11": "H150 1.55, Ge27 2.46, Ge23 2.47, Ge12 2.58", "Ge15": "Ge145 2.43, Ge31 2.45, Ge27 2.46, Ge16 2.51", "Ge145": "H151 1.53, H152 1.53, Si146 2.37, Ge15 2.43", "H150": "Ge11 1.55"}, "loewdin_charges_e": {"Ge11": 0.06, "Ge15": 0.01, "Ge145": 0.16, "H150": -0.03, "mean of all atoms": 0.03}, "gap_eV": {"r²SCAN+rVV10": 0.76, "HSE06-D3(BJ)": 1.11}, "dipole_e_Å": 0.18}]}, "structures": {"about": "Positions in Å of the reacting groups and the atoms that hold them, with the vacuum along +z. The slab is periodic in its plane, so two bonded atoms may be printed a cell apart. The minima and saddles are r²SCAN+rVV10's.", "the path's start": "Ge11 8.93 8.01 15.00; Ge12 11.39 7.98 15.73; Ge15 8.60 11.98 15.72; Ge16 11.01 11.99 14.92; Ge23 8.10 5.87 14.13; Ge27 8.10 10.14 14.08; Ge31 8.07 13.87 14.13; Ge145 8.55 8.23 18.21; Si146 10.20 9.87 18.69; H147 9.54 10.98 19.43; H148 11.22 9.23 19.55; H149 10.84 10.40 17.46; H150 8.09 8.29 16.68; H151 9.03 6.80 18.38; H152 7.22 8.42 18.94", "the saddle": "Ge11 8.91 8.12 15.19; Ge12 11.42 8.05 15.76; Ge15 8.67 11.81 15.41; Ge16 11.14 11.95 14.93; Ge23 8.09 5.95 14.24; Ge27 8.12 10.01 13.87; Ge31 8.06 13.91 14.16; Ge145 8.88 10.31 17.89; Si146 10.75 11.78 18.07; H147 10.28 13.18 18.00; H148 11.72 11.60 19.19; H149 11.63 11.60 16.81; H150 8.47 9.09 16.61; H151 9.26 9.07 18.72; H152 7.66 10.93 18.56", "the path's end": "Ge11 8.83 7.98 15.39; Ge12 11.38 7.99 15.81; Ge15 8.72 12.00 15.25; Ge16 11.21 11.99 14.90; Ge23 8.13 5.96 14.15; Ge27 8.09 9.92 14.08; Ge31 8.07 14.02 14.03; Ge145 8.61 12.20 17.67; Si146 10.87 11.71 18.20; H147 11.51 12.45 19.31; H148 11.10 10.25 18.33; H149 11.63 12.12 16.93; H150 8.10 8.02 16.75; H151 7.64 11.26 18.35; H152 8.27 13.64 18.05"}, "notes_on_the_results": {"doubts": ["The program warned of the lowest product in HSE06-D3(BJ) (dispersion reference change)."]}, "run_times": ["relaxations with the learned potential PET-MAD and D3(BJ) (144 atoms): 27 s on 8 vCPUs (AMD EPYC).", "r²SCAN+rVV10 relaxation in our DFT code, with the learned potential PET-MAD choosing the steps, 11 runs (144 to 154 atoms): 70 to 1,243 s each on 16 vCPUs (AMD EPYC, Intel Xeon).", "r²SCAN+rVV10 single point in our DFT code, with a search for lower electronic states, 12 runs (144 to 152 atoms): 153 to 1,383 s each on 16 vCPUs (AMD EPYC, AMD EPYC 9755, Intel Xeon).", "search for the step's paths with the learned potential PET-MAD and D3(BJ) (152 atoms): 3,811 s on 16 vCPUs (AMD EPYC).", "r²SCAN+rVV10 relaxation of a molecule in our DFT code, with the learned potential PET-MAD choosing the steps (8 atoms): 19 s on 8 vCPUs (AMD EPYC).", "r²SCAN+rVV10 single point of a molecule in our DFT code, with a search for lower electronic states (8 atoms): 21 s on 8 vCPUs (AMD EPYC).", "r²SCAN+rVV10 search for saddles and their ends in our DFT code, with the learned potential PET-MAD choosing the steps (152 atoms): 4,049 s on 16 vCPUs (AMD EPYC).", "search for the lowest product with the learned potential PET-MAD and D3(BJ) (152 atoms): 566 s on 16 vCPUs (Intel Xeon).", "rev-vdW-DF2 single point in our DFT code, with a search for lower electronic states, 2 runs (144 to 152 atoms): 159 to 370 s each on 16 vCPUs (AMD EPYC, Intel Xeon Platinum 8488C).", "RPBE single point in our DFT code, with a search for lower electronic states, 2 runs (144 to 152 atoms): 130 to 363 s each on 16 vCPUs (AMD EPYC, AMD EPYC 9755).", "HSE06-D3(BJ) single point in our DFT code, with a search for lower electronic states (152 atoms): 46 s on one H100.", "rev-vdW-DF2 single point of a molecule in our DFT code, with a search for lower electronic states (8 atoms): 23 s on 8 vCPUs (Intel Xeon).", "RPBE single point of a molecule in our DFT code, with a search for lower electronic states (8 atoms): 13 s on 8 vCPUs (Intel Xeon).", "HSE06-D3(BJ) single point of a molecule in our DFT code, with a search for lower electronic states (8 atoms): 26 s on 8 vCPUs (Intel Xeon).", "HSE06-D3(BJ) single point in our DFT code, with a search for lower electronic states (144 atoms): 44 s on one H200.", "rev-vdW-DF2 single points on 3 structures in our DFT code, with a search for lower electronic states (152 atoms): 732 s on 16 vCPUs (Intel Xeon 6975P-C).", "RPBE single points on 3 structures in our DFT code, with a search for lower electronic states (152 atoms): 629 s on 16 vCPUs (AMD EPYC).", "HSE06-D3(BJ) single points on 3 structures in our DFT code, with a search for lower electronic states (152 atoms): 125 s on one H100.", "r²SCAN+rVV10 force constants by finite differences in our DFT code, 4 runs (144 to 152 atoms): 954 to 5,448 s each on 16 vCPUs (AMD EPYC, Intel Xeon).", "r²SCAN+rVV10 force constants by finite differences in our DFT code (8 atoms): 204 s on 8 vCPUs (Intel Xeon)."]}